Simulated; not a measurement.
{"formula": "W2Fe3Co", "space_group": "P6_3/mmc", "property": "magnetic moments under pressure", "method": {"name": "r²SCAN, from cells of slightly less and more volume with the shape and atoms relaxed, at 0 K", "program": "dft", "known_error": "In our tests of r²SCAN on three strongly magnetic metals, the net moment's fall with pressure was within 12% of the measured one in two of them, but three times too small in YFe₂, and in 29 crystals whose d ln m/d ln V was 1 or more, another meta-GGA found no magnetic order in half, and typically differed by a factor of two in the rest."}, "notes": ["The values leave out spin–orbit coupling.", "The remaining notes are on the crystal's structure and ground state.", "r²SCAN puts the magnetic metals Cr, Fe and Co too low in energy beside many of their compounds, so one that has been made can seem unstable, most of all where that element is among its competing phases.", "r²SCAN can give a metal moments that are too large, or that the real one lacks, and can choose the wrong order."], "structure": {"cell": {"a": 4.768, "c": 7.741}, "sites": [["W", "4f", "1/3", "2/3", 0.0585], ["Fe", "6h", 0.8305, 0.661, 0.25], ["Co", "2a", 0, 0, 0]], "relaxed_in": "r²SCAN", "starting_structure": "a calculated one from the Alexandria database"}, "values": {"log_moment_slope_with_log_volume": 1.2, "hydrostatic_bulk_modulus_GPa": 230}, "ground_state": {"method": "r²SCAN", "program": "dft", "energy_above_hull_meV_per_atom": 197, "magnetic_order": "ferromagnetic"}, "notes_on_the_results": {"notes": ["With 2% less and more volume (steps of 0.02 in ln V), and the shape and atoms relaxed, in the same magnetic order, the pressure changes by +4.81 and −4.38 GPa, which is a bulk modulus of 230 GPa. Each 1% of volume changes a by 0.36% and c by 0.28%.", "The integral of the spin density's size, which is 1.78 μB per atom, changes by −2.42% when squeezed and by +2.36% when stretched, so d ln m/d ln V is 1.20. The net moment changes by −0.209 and +0.209 μB per formula unit."]}, "run_times": {"this_property": ["r²SCAN relaxation in a fixed cell, 5 runs (12 atoms, 847 k-points, spin-polarised): from 33 s (3 steps) to 54 s (4 steps) on 16 vCPUs (Intel Xeon), summing to 3.2 min."]}}